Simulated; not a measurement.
{"formula": "C2H6O6S2Zn", "space_group": "Cc", "property": "relaxed structure and formation energy", "method": {"name": "r²SCAN+rVV10", "program": "dft", "known_error": "On molecular and organic crystals with hydrogen in our tests, none with a Hubbard U, it put 14 formation energies 0.1 eV per atom below their measured enthalpies, and made volumes 5% too small, on average. Its competing phases and elements may have used any of our builds. Put on one zero, their energies agreed within 0.13 meV per atom in nine of ten, but about one magnetic run in fifty ended in another state."}, "notes": ["The hull is built from a list of measured and predicted phases of these elements, in the same method. Most of those were relaxed by a learned potential and then loosely by DFT, which in a few left the potential's cell as it was.", "The formation energy leaves out zero-point energy, which matters with so much hydrogen.", "An organic compound can lie far above the hull and still keep, since its bonds change only over high barriers.", "The groups are judged by their atoms' distances, and leave out bonds to metals.", "A label such as H1 counts that element's sites, in the structure's order.", "Our list of phases has no other structure of this formula, so none was compared.", "The gap in r²SCAN+rVV10 is typically 20 to 30% too narrow, by our tests."], "structure": {"cell": {"a": 8.193, "b": 10.622, "c": 8.871, "beta": 117.08}, "sites": [["Zn", "4a", -0.0057, 0.1436, -0.003], ["H", "4a", 0.0808, 0.1627, 0.5879], ["H", "4a", 0.0684, 0.4407, 0.846], ["H", "4a", 0.0736, 0.4454, 0.6467], ["H", "4a", 0.2385, 0.2371, 0.7817], ["H", "4a", 0.3801, 0.4506, 0.7863], ["H", "4a", 0.3568, 0.3073, 0.1706], ["C", "4a", 0.1228, 0.1726, 0.7228], ["C", "4a", 0.1345, 0.4825, 0.7755], ["O", "4a", 0.0342, 0.0631, 0.2198], ["O", "4a", 0.1202, 0.3088, 0.1116], ["O", "4a", 0.2062, 0.0441, 0.994], ["O", "4a", 0.2355, 0.3017, 0.4255], ["O", "4a", 0.3242, 0.4644, 0.8637], ["O", "4a", 0.4813, 0.2877, 0.2593], ["S", "4a", 0.0795, 0.3477, 0.2595], ["S", "4a", 0.2058, 0.0179, 0.8247]], "relaxed_in": "r²SCAN+rVV10", "before_relaxation": {"source": "a measured one from the Crystallography Open Database", "space_group": "Cc", "cell": {"a": 8.332, "b": 10.797, "c": 8.939, "beta": 116.56}, "sites": [["Zn", "4a", 0, 0.1444, 0], ["H", "4a", 0.0712, 0.1662, 0.5987], ["H", "4a", 0.0806, 0.4521, 0.8424], ["H", "4a", 0.0812, 0.4592, 0.6671], ["H", "4a", 0.2198, 0.2316, 0.7572], ["H", "4a", 0.3345, 0.482, 0.7715], ["H", "4a", 0.3855, 0.293, 0.1865], ["C", "4a", 0.1205, 0.1736, 0.7193], ["C", "4a", 0.1349, 0.493, 0.7796], ["O", "4a", 0.0337, 0.057, 0.2145], ["O", "4a", 0.1271, 0.3027, 0.1233], ["O", "4a", 0.2024, 0.0495, 0.9844], ["O", "4a", 0.2481, 0.2991, 0.4335], ["O", "4a", 0.3182, 0.4704, 0.855], ["O", "4a", 0.4868, 0.2822, 0.2629], ["S", "4a", 0.0911, 0.3405, 0.271], ["S", "4a", 0.1991, 0.024, 0.816]]}}, "values": {"formation_energy_eV_per_atom": -0.799, "energy_above_hull_meV_per_atom": 247, "cohesive_energy_eV_per_atom": 4.0, "band_gap_eV": 4.28, "gap_is_direct": false, "least_direct_gap_eV": 4.32, "density_g_per_cm3": 2.47, "volume_Å3_per_atom": 10.11, "magnetic_order": "none", "covalent_groups_of_non_metals_per_formula_unit": {"CH3O3S": 2}, "dimensions_of_bonding": 3, "is_polar": true, "nearest_neighbours_Å": {"H–O": 0.99, "H–C": 1.09, "O–S": 1.53, "Zn–O": 2.0}, "neighbours": {"Zn": "6 O at 2.00 to 2.34 Å [ZnO₆ octahedron, uneven bonds, angles 77 to 102°]", "H1, H2, H3 and H4": "1 C at 1.09 Å", "H5": "1 O at 0.99 Å, facing 1 O at 1.63 Å (O–H···O 160°)", "H6": "1 O at 0.99 Å, facing 1 O at 1.76 Å (O–H···O 147°)", "C1 and C2": "2 H at 1.09 Å (110 to 111° apart), 1 O at 1.40 Å and 1 S at 1.85 Å (O–C–S 108 to 110°)", "O1, O2, O3 and O4": "1 S at 1.53 to 1.55 Å and 1 Zn at 2.00 to 2.06 Å (S–O–Zn 113 to 121°)", "O5 and O6": "1 H at 0.99 Å, 1 C at 1.40 Å and 1 Zn at 2.19 to 2.34 Å (C–O–Zn 115 to 116°)", "S1 and S2": "2 O at 1.53 to 1.55 Å (107 to 109° apart) and 1 C at 1.85 Å"}, "lowest_mixture_of_other_formulas": [{"formula": "H2O", "space_group": "R-3", "share_of_atoms": 0.529, "formation_energy_eV_per_atom": -1.067, "structure_is_from": "the Materials Project"}, {"formula": "CO2", "space_group": "Pa-3", "share_of_atoms": 0.265, "formation_energy_eV_per_atom": -1.384, "structure_is_from": "the Materials Project"}, {"formula": "ZnS", "space_group": "F-43m", "share_of_atoms": 0.118, "formation_energy_eV_per_atom": -0.973, "structure_is_from": "the Materials Project"}, {"formula": "S", "share_of_atoms": 0.059}, {"formula": "C", "share_of_atoms": 0.029}], "energy_above_that_mixture_meV_per_atom": 247}, "measured": ["Measured at 295 K: a = 8.332 Å, b = 10.797 Å, c = 8.939 Å and β = 116.56° (Masciocchi et al., Acta Crystallographica E, 2005; COD 2207479). The relaxed volume is 4.4% smaller. In the measured cell, the relaxed fractional coordinates put every atom but H within 0.13 Å of its measured place, and every H within 0.50 Å. A measured place of H is often rough, above all where it was found with X-rays, which hardly see H and put it too near the atom that it is bonded to.", "Measured: volume 10.58 Å³/atom (295 K, diffraction)."], "notes_on_the_results": {"notes": ["DFT reaches this structure both by itself and after a learned potential has taken the relaxation's first steps. No distortion of lower symmetry was looked for, except any that an order of spins or orbitals brings, so the crystal may be unstable against one.", "The formation energy is relative to hcp Zn, H₂ molecules, graphite, O₂ molecules and orthorhombic S₈.", "The relaxed crystal is itself among the listed phases, one from the Materials Project, and the Materials Project or the COD lists a sample in its space group.", "No moments survive from a start with parallel spins.", "The band gap is indirect, from the zone-boundary point k = (0, 1, 0) to Γ. The least direct gap lies at Γ. Here k is in the reciprocal axes of the conventional cell."]}, "run_times": {"relaxation_and_ground_state": ["The learned potential PET-MAD, first guess at the structure, which DFT may not use (34 atoms): 17 s on 4 vCPUs (AMD EPYC).", "r²SCAN+rVV10 single point, 3 runs (34 atoms): from 12 s (30 k-points, spin-polarised) to 16 s (128 k-points) on 16 vCPUs (AMD EPYC), summing to 41 s.", "r²SCAN+rVV10 relaxation, 2 runs (34 atoms, 12 steps): 26 s (3×3×3 k-mesh) and 30 s (30 k-points) on 16 vCPUs (AMD EPYC).", "r²SCAN+rVV10 single point with band energies, 2 runs (34 atoms, 30 k-points): 10 s (bands at 10 k-points) and 20 s (bands at 76 k-points) on 16 vCPUs (AMD EPYC).", "Together these used 35 vCPU-minutes."]}}